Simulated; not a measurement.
{"title": "On bare rutile SnO₂(110), COF₂ hands one F to one Sn atom, while the rest of it bonds to an O atom", "sort": "barrier of a ligand's transfer to an oxide", "process": "A model of a step in thermal atomic layer etching. Materials and reagents are varied systematically, so this pair needn't be a known or workable etch.", "equation": "O* + COF₂ → O–COF* + F*", "notation": "A star marks what is bound to the surface. Each gas is the one written molecule, though some would condense or form dimers, as those of Al and Ga do strongly.", "surface": "bare rutile SnO₂(110). The reacting atom is one of the top Sn atoms, chosen for its low coordination. It starts with 5 O as neighbours. Only paths that hand the ligand to that atom were searched.", "series": [{"series": "On oxides, COF₂ hands one F to a metal atom, while the rest of it bonds to an O atom", "what_changes": "the surface", "here": "bare rutile SnO₂(110)"}, {"series": "On the (110) face of a rutile dioxide, COF₂ hands one F to a metal atom, while the rest of it bonds to an O atom", "what_changes": "the compound", "here": "SnO₂"}, {"series": "On bare rutile SnO₂(110), a reagent hands one F to one Sn atom, while the rest of it bonds to an O atom", "what_changes": "the reagent", "here": "COF₂"}], "method": {"slab": "The slab was cut from the bulk crystal, with 4 trilayers, of which the lowest 2 are held. Its back is bare and relaxed. For this record DFT relaxed all but the 72 held atoms of the slab's 144 (Sn₄₈O₉₆), in a periodic cell of 11.71 by 11.71 Å at 70° (1.29 nm²) that is 27.5 Å high.", "dft": "Plane-wave PAW DFT, with a cutoff of 570 eV (around which the plane waves fade out), the Γ point alone, Gaussian smearing of 0.02 eV and a dipole correction. Each gas is one molecule in a box, at the same cutoff. Structures were converged on r²SCAN+rVV10's own forces, to 0.03 eV/Å unless a doubt says otherwise, by our optimiser, in which a learned potential only chooses the next point. Each energy is then a single point with a search for lower electronic states, magnetic ones included. The values in HSE06-D3(BJ), rev-vdW-DF2, RPBE and ωB97M-V are such single points on r²SCAN+rVV10's structures, and not those methods' own minima or saddles. RPBE has no dispersion term, so can put a state that dispersion binds, as it does a large adsorbed molecule, far too high.", "search": "Paths were searched with the potential PET-MAD (PET-MAD-S 1.6, learned from r²SCAN without spin), with D3(BJ) added. From 16 choices of reacting atoms it relaxed 192 poses with the bonds half made, tried to climb from 9 of them to saddles, and drove the bonds from 20 other starts, and found 16 paths, repeats included. The choices were of these sorts: C goes to a bridging O that isn't bonded to that Sn atom; C goes to a bridging O of the same Sn atom. 3 of the lowest paths were then tried in DFT. The record gives one that runs downhill from the gas if there is one, and otherwise the lowest, preferring those without side reactions. Each saddle has a negative curvature in DFT, and was followed down on both sides. A lower path, or another reaction altogether, may exist. The chosen path began with the reagent's centre already on the anion, so DFT also sought the way there, by drawing that bond apart.", "zero_point_terms": "They are harmonic, from the vibrations of 13 atoms at and around the reacting bonds, with all the others held.", "warnings": "The optimiser's points go through the program's interface for dynamics, which can warn of a trajectory's energy whenever the search jumps to an unrelated structure. A real change of electronic state at a given structure shows against its single point, and is then listed as a doubt."}, "known_errors": ["This sort of step hasn't been checked against measurements on surfaces.", "A search with twice the effort and another seed led DFT to a highest saddle or a product over 0.1 eV lower in 8 of 28 repeated cases (by up to 1.19 eV), and to another sort of outcome in 3. On bare oxides alone, it found a lower one in 4 of 7. A finer k-mesh changed 14 cases' energies by 0.003 eV on average (0.4% of their mean size), and by at most 0.01.", "Molecules and crystals passed our check of the changes between like cases, against measured or tabulated enthalpies, which include the vibrations that these energies lack. r²SCAN+rVV10's mean errors, with their shares of the enthalpies' mean size, were 0.17 eV (5%) for 19 sublimations of halides, 0.10 eV (9%) for 13 gaseous dimers and adducts, 0.31 eV (33%) for 9 gas reactions that each exchange two to four F for Cl (half of it from InF₃ alone) and 0.33 eV (35%) for 4 reactions that form gaseous acetylacetonates. In the first two groups its values mostly lie above the enthalpies. On r²SCAN+rVV10's structures the four shares were 4, 8, 50 and 52% in HSE06-D3(BJ); 11, 10, 39 and 46% in rev-vdW-DF2; 43, 42, 41 and 53% in RPBE; 4, 5, 35 and 24% in ωB97M-V.", "Energies are electronic ones, extrapolated to no smearing, with no zero-point, thermal or entropy terms and no spin–orbit coupling. They hold for this slab and coverage, and the slab's size wasn't varied for this case.", "Products in which the halogen has also taken the site of one of the surface's O weren't sought, so the series leave out the few that turned up. "], "doubts": ["Binding on this face changes with the number of layers. On the bare slab, split water is bound about 0.1 eV (6%) more weakly than with five or six.", "Some of these results are doubtful; see the notes after them."], "reacting_bonds": {"site_and_mechanism": "C goes to a bridging O that isn't bonded to that Sn atom", "bonds_to_form": ["F148–Sn116", "C145–O139"], "bonds_to_break": ["C145–F148"]}, "outcome": "One saddle was found on the path.", "values": [{"quantity": "barrier, for a later part of the step", "definition": "The energy of the saddle less that of the path's start.", "eV": {"r²SCAN+rVV10": 0.79, "HSE06-D3(BJ)": 0.96, "rev-vdW-DF2": 0.69, "RPBE": 0.8, "ωB97M-V": 0.89}, "agreement": "The slab's 4 methods with dispersion span 0.27 eV, or 34% of r²SCAN+rVV10's value.", "zero_point_term_to_add_eV": {"r²SCAN+rVV10": -0.04}}, {"quantity": "saddle's energy from the gas, for a later part of the step", "definition": "The energy of the saddle less that of the reactants apart. It's negative where the saddle lies below the gas's level.", "eV": {"r²SCAN+rVV10": -0.95, "HSE06-D3(BJ)": -0.67, "rev-vdW-DF2": -0.62, "RPBE": 0.37, "ωB97M-V": -0.9}, "agreement": "The slab's 4 methods with dispersion agree on the sign, and span 0.33 eV, or 35% of r²SCAN+rVV10's value. RPBE, without dispersion, has the opposite sign to r²SCAN+rVV10.", "zero_point_term_to_add_eV": {"r²SCAN+rVV10": 0.03}}, {"quantity": "reverse barrier, for a part of the step", "definition": "The energy of the saddle less that of the path's end.", "eV": {"r²SCAN+rVV10": 1.7, "HSE06-D3(BJ)": 1.81, "rev-vdW-DF2": 1.56, "RPBE": 1.73, "ωB97M-V": 1.8}, "agreement": "The slab's 4 methods with dispersion span 0.25 eV, or 15% of r²SCAN+rVV10's value.", "zero_point_term_to_add_eV": {"r²SCAN+rVV10": -0.03}}, {"quantity": "adsorption energy", "definition": "The energy of the path's start less that of the reactants apart. It's negative where the gas binds. That state is a chemically bound adduct, with C145–O139 formed. Only places near the reacting sites were searched.", "eV": {"r²SCAN+rVV10": -1.73, "HSE06-D3(BJ)": -1.64, "rev-vdW-DF2": -1.31, "RPBE": -0.43, "ωB97M-V": -1.79}, "agreement": "The slab's 4 methods with dispersion agree on the sign, and span 0.48 eV, or 28% of r²SCAN+rVV10's value. RPBE, without dispersion, has the same sign as r²SCAN+rVV10.", "zero_point_term_to_add_eV": {"r²SCAN+rVV10": 0.07}}, {"quantity": "reaction energy", "definition": "The energy of the path's end less that of the reactants apart. It's negative where the step releases energy. The product is the minimum in which this path ends, and may not be the lowest.", "eV": {"r²SCAN+rVV10": -2.64, "HSE06-D3(BJ)": -2.49, "rev-vdW-DF2": -2.18, "RPBE": -1.37, "ωB97M-V": -2.7}, "agreement": "The slab's 4 methods with dispersion agree on the sign, and span 0.52 eV, or 20% of r²SCAN+rVV10's value. RPBE, without dispersion, has the same sign as r²SCAN+rVV10.", "zero_point_term_to_add_eV": {"r²SCAN+rVV10": 0.06}}], "rate_constants": {"about": "log₁₀ of rates in s⁻¹ over one saddle at one site, by harmonic transition-state theory. Each takes its method's energies, and r²SCAN+rVV10's quantum vibrations of the atoms that the zero-point terms cover, with those under 50 cm⁻¹ raised to that. The spread is that of the methods with dispersion. It isn't the whole error, since tunnelling, other paths, anharmonic motion and the other atoms' entropy are left out. None is given where a barrier is too low for the theory, or from a molecule that the method binds by under 3kT. They haven't been checked against measurements, and aren't rates of growth or etching.", "tables": [{"of": "From the gas over the saddle. It's for a free site and an ideal gas at 1 Torr, and holds while adsorbed molecules mostly desorb again. None is given where they would mostly fill the site. That saddle is only a later part's, and an earlier one may lie higher.", "rates": [{"celsius": 350, "log10_per_second": {"r²SCAN+rVV10": null, "HSE06-D3(BJ)": 4.6, "rev-vdW-DF2": 4.2, "RPBE": -3.8, "ωB97M-V": null}}]}, {"of": "From the path's start over the saddle. The molecule can desorb instead, so this doesn't rank gases by how readily they react. That saddle is only a later part's, and an earlier one may lie higher.", "rates": [{"celsius": 150, "log10_per_second": {"r²SCAN+rVV10": 3.5, "HSE06-D3(BJ)": 1.3, "rev-vdW-DF2": 4.6, "RPBE": 3.3, "ωB97M-V": 2.3}, "spread_in_decades": 3.3}, {"celsius": 250, "log10_per_second": {"r²SCAN+rVV10": 5.2, "HSE06-D3(BJ)": 3.5, "rev-vdW-DF2": 6.1, "RPBE": 5.1, "ωB97M-V": 4.3}, "spread_in_decades": 2.6}, {"celsius": 350, "log10_per_second": {"r²SCAN+rVV10": 6.4, "HSE06-D3(BJ)": 5.0, "rev-vdW-DF2": 7.2, "RPBE": 6.3, "ωB97M-V": 5.6}, "spread_in_decades": 2.2}]}, {"of": "Backwards from the path's end over the saddle. That saddle is only a later part's, and an earlier one may lie higher.", "rates": [{"celsius": 150, "log10_per_second": {"r²SCAN+rVV10": -8.1, "HSE06-D3(BJ)": -9.5, "rev-vdW-DF2": -6.5, "RPBE": -8.5, "ωB97M-V": -9.3}, "spread_in_decades": 3.0}, {"celsius": 250, "log10_per_second": {"r²SCAN+rVV10": -4.3, "HSE06-D3(BJ)": -5.4, "rev-vdW-DF2": -3.0, "RPBE": -4.7, "ωB97M-V": -5.2}, "spread_in_decades": 2.4}, {"celsius": 350, "log10_per_second": {"r²SCAN+rVV10": -1.7, "HSE06-D3(BJ)": -2.6, "rev-vdW-DF2": -0.6, "RPBE": -2.0, "ωB97M-V": -2.5}, "spread_in_decades": 2.0}]}]}, "notes": ["A separate search over sites and conformers found no product of this equation alone that lies more than 0.05 eV below this path's."], "states": {"about": "All of these are r²SCAN+rVV10's, unless a key names another method. An atom's number is its place in the cell, and a bonded neighbour is any atom within about 1.3 times the sum of the covalent radii, which at a saddle can be a mere contact. Energies count from the surface before the step, with any arriving gas far away. An imaginary wavenumber is from DFT's curvature along a direction that the optimiser's model gave, so its size is a lower limit. Stiff vibrations are the harmonic ones above 1300 cm⁻¹, of the atoms around the reacting bonds alone. A slab's gap and edges are those of the whole thin slab at its k-points, surface states and underside included, so they aren't the material's own. Where a molecule has no bound empty level, its LUMO is a state of its box. The dipole is the whole cell's, and is positive where its positive end is on top. A bond is called parted once it's over a fifth longer than at first, so its atoms can still be bonded neighbours.", "in_order": [{"state": "the surface before the step", "is": "a minimum", "bonded_neighbours_Å": {"Sn116": "O104 1.98, O127 2.05, O128 2.05, O134 2.05, O133 2.05", "O139": "Sn126 1.98, Sn121 1.98"}, "bader_charges_e": {"Sn116": 2.53, "O139": -1.22}, "gap_eV": {"r²SCAN+rVV10": 1.44, "HSE06-D3(BJ)": 2.43}, "band_edges_from_the_vacuum_eV": {"r²SCAN+rVV10": {"highest_filled": -7.84, "lowest_empty": -6.4}, "HSE06-D3(BJ)": {"highest_filled": -8.65, "lowest_empty": -6.22}}, "dipole_e_Å": -0.02}, {"state": "the arriving gas", "is": "a molecule of COF₂", "lengths_Å": {"C145–F148": 1.32}, "stiff_vibrations_per_cm": [1958], "bonded_neighbours_Å": {"C145": "O146 1.17, F148 1.32, F147 1.32", "F148": "C145 1.32"}, "bader_charges_e": {"C145": 2.49, "F148": -0.65}, "homo_lumo_gap_eV": {"r²SCAN+rVV10": 7.52, "HSE06-D3(BJ)": 9.08}}, {"state": "the path's start", "is": "a minimum", "energy_eV": -1.73, "lengths_Å": {"F148–Sn116": 4.52, "C145–O139": 1.44, "C145–F148": 1.35}, "bonded_neighbours_Å": {"Sn116": "O104 1.98, O133 2.02, O127 2.03, O128 2.05, O134 2.05", "O139": "C145 1.44, Sn121 2.14, Sn126 2.14", "C145": "O146 1.32, O139 1.44, F148 1.35, F147 1.35", "F148": "C145 1.35"}, "bader_charges_e": {"Sn116": 2.54, "O139": -1.2, "C145": 2.39, "F148": -0.66, "sum over the atoms from the gas": -0.19}, "gap_eV": {"r²SCAN+rVV10": 1.48, "HSE06-D3(BJ)": 2.48}, "dipole_e_Å": -0.25, "other_bonds_since_the_reactants": "Sn115–O146 formed"}, {"state": "the saddle", "is": "a saddle", "energy_eV": -0.95, "lengths_Å": {"F148–Sn116": 2.53, "C145–O139": 1.36, "C145–F148": 1.68}, "angles_deg": {"C145–F148–Sn116": 128, "F148–C145–O139": 108}, "imaginary_wavenumber_per_cm": 295, "stiff_vibrations_per_cm": [1403], "bonded_neighbours_Å": {"Sn116": "O127 2.02, O133 2.03, O104 2.04, O134 2.04, O128 2.10, F148 2.53", "O139": "C145 1.36, Sn121 2.10, Sn126 2.52", "C145": "O146 1.28, O139 1.36, F147 1.31, F148 1.68", "F148": "C145 1.68, Sn116 2.53"}, "bader_charges_e": {"Sn116": 2.56, "O139": -1.24, "C145": 2.35, "F148": -0.65, "sum over the atoms from the gas": -0.2}, "gap_eV": {"r²SCAN+rVV10": 1.39, "HSE06-D3(BJ)": 2.41}, "dipole_e_Å": -0.17, "other_bonds_since_the_reactants": "Sn115–O146 formed, and Sn126–O139 parted"}, {"state": "the path's end", "is": "a minimum", "energy_eV": -2.64, "lengths_Å": {"F148–Sn116": 1.92, "C145–O139": 1.29, "C145–F148": 3.58}, "stiff_vibrations_per_cm": [1354, 1652], "bonded_neighbours_Å": {"Sn116": "F148 1.92, O127 2.07, O134 2.09, O128 2.09, O133 2.09, O104 2.10", "O139": "C145 1.29, Sn126 2.31, Sn121 2.31", "C145": "O146 1.23, O139 1.29, F147 1.31", "F148": "Sn116 1.92"}, "bader_charges_e": {"Sn116": 2.65, "O139": -1.29, "C145": 2.46, "F148": -0.73, "sum over the atoms from the gas": -0.14}, "gap_eV": {"r²SCAN+rVV10": 1.46, "HSE06-D3(BJ)": 2.45}, "dipole_e_Å": -0.1, "other_bonds_since_the_reactants": "Sn115–O146 formed"}]}, "structures": {"about": "Positions in Å of the reacting groups and the atoms that hold them, with the vacuum along +z. The minima and saddles are r²SCAN+rVV10's. The slab is periodic in its plane, so two bonded atoms may be printed a cell apart.", "the path's start": "O104 12.40 4.64 15.31; Sn115 9.84 2.66 17.48; Sn116 12.42 4.58 17.29; Sn121 13.09 0.97 17.58; Sn126 10.32 -0.96 17.58; O127 10.42 4.65 17.64; O128 13.02 6.51 17.65; O133 11.93 2.63 17.29; O134 14.45 4.47 17.55; O139 11.50 0.30 18.85; C145 10.91 1.14 19.85; O146 10.20 2.17 19.42; F147 10.15 0.31 20.61; F148 11.94 1.55 20.62", "the saddle": "O104 12.41 4.65 15.36; Sn115 9.81 2.70 17.39; Sn116 12.44 4.48 17.40; Sn121 13.12 1.01 17.55; Sn126 10.32 -0.96 17.55; O127 10.43 4.65 17.62; O128 13.02 6.47 17.70; O133 11.87 2.56 17.01; O134 14.47 4.44 17.58; O139 11.62 0.67 18.98; C145 11.15 1.72 19.69; O146 10.01 2.23 19.39; F147 11.35 1.55 20.98; F148 12.20 3.02 19.45", "the path's end": "O104 12.41 4.61 15.41; Sn115 9.82 2.69 17.40; Sn116 12.43 4.56 17.51; Sn121 13.12 0.99 17.49; Sn126 10.30 -0.99 17.52; O127 10.36 4.64 17.53; O128 13.05 6.56 17.58; O133 11.86 2.56 17.28; O134 14.51 4.47 17.44; O139 11.51 0.30 19.00; C145 10.94 1.15 19.79; O146 10.22 2.10 19.50; F147 11.19 0.95 21.05; F148 12.46 4.37 19.42"}, "notes_on_the_results": {"doubts": ["One of the potential's lowest adsorbed complexes reacted as DFT relaxed it, by this step or another, so there may be a way with no barrier.", "The bond C145–O139 is already made at the path's start, so the reagent is chemically bound there. No saddle was located for that bond's forming."]}, "run_times": ["search for a molecule's low forms with the learned potential OrbMol-v2 (4 atoms): 11 s on 8 vCPUs (AMD EPYC).", "search for the step's paths with the learned potential PET-MAD and D3(BJ) (148 atoms): 5,416 s on 16 vCPUs (AMD EPYC).", "r²SCAN+rVV10 relaxation, with the learned potential PET-MAD choosing the steps, 6 runs (144 to 148 atoms): 42 to 279 s each on 16 vCPUs (AMD EPYC, Intel Xeon).", "r²SCAN+rVV10 single point, with a search for lower electronic states, 9 runs (144 to 148 atoms): 86 to 221 s each on 16 vCPUs (AMD EPYC, AMD EPYC 9755, Intel Xeon, Intel Xeon 6975P-C).", "r²SCAN+rVV10 relaxation of a molecule in the DFT code, with the learned potential PET-MAD choosing the steps (4 atoms): 28 s on 8 vCPUs (Intel Xeon).", "r²SCAN+rVV10 single point of a molecule in the DFT code, with a search for lower electronic states (4 atoms): 18 s on 8 vCPUs (AMD EPYC).", "r²SCAN+rVV10 search for saddles and their ends in the DFT code, with the learned potential PET-MAD choosing the steps, 2 runs (148 atoms): 749 to 6,827 s each on 16 vCPUs (AMD EPYC, Intel Xeon).", "search for the lowest product with the learned potential PET-MAD and D3(BJ) (148 atoms): 337 s on 16 vCPUs (Intel Xeon).", "rev-vdW-DF2 single point of a molecule in the DFT code, with a search for lower electronic states (4 atoms): 18 s on 8 vCPUs (Intel Xeon).", "RPBE single point of a molecule in the DFT code, with a search for lower electronic states (4 atoms): 13 s on 8 vCPUs (AMD EPYC).", "HSE06-D3(BJ) single point of a molecule in the DFT code, with a search for lower electronic states (4 atoms): 25 s on 8 vCPUs (AMD EPYC).", "ωB97M-V single point of a molecule in the DFT code, with a search for lower electronic states (4 atoms): 54 s on 8 vCPUs (Intel Xeon).", "rev-vdW-DF2 single point, with a search for lower electronic states (144 atoms): 105 s on 16 vCPUs (AMD EPYC 9755).", "RPBE single point, with a search for lower electronic states (144 atoms): 64 s on 16 vCPUs (Intel Xeon 6975P-C).", "HSE06-D3(BJ) single point, with a search for lower electronic states (144 atoms): 15 s on one H100.", "ωB97M-V single point, with a search for lower electronic states (144 atoms): 28 s on one H100.", "rev-vdW-DF2 single points on 3 structures in the DFT code, with a search for lower electronic states (148 atoms): 305 s on 16 vCPUs (AMD EPYC 9755).", "RPBE single points on 3 structures in the DFT code, with a search for lower electronic states (148 atoms): 222 s on 16 vCPUs (Intel Xeon 6975P-C).", "HSE06-D3(BJ) single points on 3 structures in the DFT code, with a search for lower electronic states (148 atoms): 51 s on one H100.", "ωB97M-V single points on 3 structures in the DFT code, with a search for lower electronic states (148 atoms): 126 s on one H100.", "r²SCAN+rVV10 force constants by finite differences in the DFT code, 4 runs (144 to 148 atoms): 461 to 1,693 s each on 16 vCPUs (AMD EPYC, AMD EPYC 9755, Intel Xeon).", "r²SCAN+rVV10 force constants by finite differences in the DFT code (4 atoms): 86 s on 8 vCPUs (Intel Xeon)."]}